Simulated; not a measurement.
{"formula": "La2MgNi2", "space_group": "P4/mbm", "property": "surface energy and work function", "of": {"face": "(1 1 0)", "terminations": ["2 Mg, with La at 0.83 Å beneath it as cut", "La, with Ni at 0.58 Å beneath it as cut"]}, "method": {"name": "r²SCAN on a slab", "program": "dft", "known_error": "In our r²SCAN tests, work functions were 0.2 eV too low on average and up to 0.7 (37 faces of 16 crystals), and five elements' mean surface energies within 21% of measurement; compounds' are untested."}, "notes": ["The slab has no spin, so any moment that Ni would take up at the face is left out.", "The surface stress is rough: in our test on one face of a metal, it went from 0.8 to 1.9 N/m with the mesh and the thickness.", "The cut breaks 19.1 La–Mg (3.43 Å), 9.5 La–La (3.99 Å), 9.5 La–Ni (2.97 Å) and 9.5 Mg–Ni (3.05 Å) bonds per nm², for the two new faces together.", "The slab's two sides differ, so its energy and stress are their means, and any pair of numbers is in the order of the terminations.", "The slab is bare and stoichiometric. A learned potential (PET-OMat) chose its cut and starting positions, from which r²SCAN relaxed it, with its middle held. A reconstruction may have been missed, and no other thickness was tried."], "caution": "The crystal's structure or ground state is in some doubt; see the notes after the results.", "values": {"mean_surface_energy_J_per_m2": 1.02, "work_function_eV": [3.17, 2.93], "mean_tensile_surface_stress_averaged_over_directions_N_per_m": 0.5, "outer_atoms_move_out_from_slab_middle_A": [{"Mg": -0.09}, {"La": -0.3}]}, "structure": {"cell": {"a": 7.632, "c": 3.89}, "sites": [["La", "4g", 0.1732, 0.6732, 0], ["Mg", "2b", 0, 0, 0.5], ["Ni", "4h", 0.3809, 0.8809, 0.5]], "relaxed_in": "r²SCAN", "starting_structure": "a calculated one from the Materials Project", "slab": {"atoms": 30, "thickness_A": 16.2, "surface_cell": {"a": 3.89, "b": 10.79, "gamma": 90.0}}}, "ground_state": {"method": "r²SCAN", "program": "dft", "energy_above_hull_meV_per_atom": 0, "magnetic_order": "none"}, "notes_on_the_results": {"notes": ["Another cut of this face gives 0.99 J/m².", "The remaining notes are on the crystal's structure and ground state.", "Learned potentials relaxed some other structures of this formula and put them higher, and DFT didn't calculate them, so one may still be lower."]}, "run_times": {"this_property": ["The learned potential PET-OMat, first guess at the structure, which DFT may not use (10 atoms): 8 s on 4 vCPUs (Intel Xeon).", "The learned potential PET-OMat, screening and relaxations of candidate slabs, 3 runs (at most 112 atoms): from 54 s (1 face) to 4.0 min (11 faces) on 16 vCPUs, summing to 5.8 min.", "r²SCAN relaxation in a fixed cell, 5 runs (cell with vacuum): from 47 s (20 atoms, 50 k-points, 4 steps) to 2.6 min (40 atoms, 30 k-points, 8 steps) on 16 vCPUs (AMD EPYC), summing to 7.4 min.", "r²SCAN single point, 9 runs: from 21 s (10 atoms, 1,008 k-points) to 84 s (40 atoms, 56 k-points, cell with vacuum) on 16 vCPUs (AMD EPYC), summing to 7.8 min.", "Together these used 5.6 vCPU-hours.", "These runs were for 5 cuts of its faces together."]}}